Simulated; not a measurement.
{"formula": "SmNiB4", "space_group": "I4/mmm", "property": "optical response and colour of a metal", "method": {"name": "r²SCAN", "program": "our DFT code", "known_error": "In our tests on 21 metals, its reflectance near 633 nm missed the measured one by 4 percentage points in the median, but by 19 to 28 in copper, TiN and AuAl₂, and in an earlier test by 38 in VN."}, "notes": ["The spectrum is that of independent particles, without local fields or spin–orbit coupling. The free electrons' damping isn't calculated, but taken as 0.1 eV. The transitions between bands are smeared by 0.1 eV, and their lifetimes, which would smooth peaks and dips, are left out.", "A reflectance is a flat surface's at normal incidence, and the colour is that of its mirror reflection in daylight. They and ε are means over polarisations. The film is free-standing and has that mean ε, and the sunlight is AM1.5G. The sphere is far smaller than the wavelength, and a value for a range is a mean over photon energy.", "The 4f electrons of Sm are held in the core, so every transition from or to them is missing.", "The lowest plasmon is taken as the first energy at which ε₁ rises through zero with an ε₂ under 2, or under 5 if that zero is sharp. The strongest peak of energy loss can lie far higher. Over 8 eV ε₁ often grazes zero, so the plasmon can be many eV wide, and another zero could have counted. Its energy hasn't been tested against measurement.", "The remaining notes are on the crystal's structure and ground state.", "Sm is calculated as trivalent, with its 4f electrons held in the core, so their moment and levels are left out. Its PAW file is pslibrary's, regenerated with an added f projector that was set by agreement with VASP."], "values": {"unscreened_plasma_energy_of_free_electrons_eV": 2.77, "polarisation_of_plasmon_and_onset": "none, as they are those of the mean ε", "lowest_plasmon_eV": 18.85, "interband_onset_eV": null, "reflectance_percent": {"450 nm": 41, "550 nm": 47, "633 nm": 48, "650 nm": 49}, "permittivity_at_633_nm": {"ε1": 1.5, "ε2": 16}, "interband_ε2": {"0.5 eV": 47, "0.75 eV": 38, "1 eV": 21, "1.25 eV": 23, "1.5 eV": 22, "2 eV": 16, "3 eV": 9.7, "5 eV": 7.4}, "colour_CIELAB": {"L*": 74, "a*": 1, "b*": 7, "C*": 7}, "sunlight_absorbed_by_an_opaque_piece_percent": 49, "daylight_through_a_10_nm_film_percent": 32, "width_of_hyperbolic_range_eV": 0.0, "absorption_of_a_small_sphere_in_water_um2_per_um3": {"400 to 700 nm": 18, "700 to 1350 nm": 5.9}, "mean_interband_ε2_from_800_to_2500_nm": 29}, "structure": {"cell": {"a": 7.593, "c": 8.577}, "sites": [["Sm", "4d", 0, 0.5, 0.25], ["Sm", "4e", 0, 0, 0.295], ["Ni", "8i", 0.227, 0, 0], ["B", "16l", 0.2233, 0.3876, 0], ["B", "16m", 0.2338, 0.2338, 0.1518]], "relaxed_in": "r²SCAN", "starting_structure": "a calculated one from the Materials Project"}, "ground_state": {"method": "r²SCAN", "program": "our DFT code", "energy_above_hull_meV_per_atom": 0, "magnetic_order_without_4f_moments": "none"}, "notes_on_the_results": {"notes": ["The free electrons' plasma energy is 2.77 eV (2.7 across c and 2.8 along c). The mean ε₁ first rises through zero at 0.53 eV, but with an ε₂ of 52 that is too damped to count as a plasmon. The lowest zero that is sharp, or has little loss, is the plasmon at 18.85 eV.", "The mean ε₂ of the transitions between bands is already over 1 at 0.3 eV, the lowest energy that is looked at, so no onset is given. A clear window, in which it stays under 1 just above the plasmon, is looked for only where the plasmon lies under 5 eV.", "At 633 nm, depending on the polarisation, it reflects 51% across c and 42% along c, a contrast of 9 points.", "The absorption of a small sphere of it in water has no strong, clear peak between 0.5 and 5 eV, but rises to 45 μm² per μm³ by 5 eV. The sphere's plasmon needs ε₁ near −3.5 and a small ε₂.", "From 0.51 eV to 1.20 eV, ε₁ is negative for one polarisation and positive for another, and that is the widest of several such stretches. But to count as hyperbolic it has to be larger in size than ε₂ in both, and no such range is 0.05 eV wide. Within that stretch it comes nearest at 1.01 eV, where ε is 7.1 + 22i across c and −7.0 + 21i along c."]}, "run_times": {"this_property": ["Our DFT code, r²SCAN single point with independent-particle optics (24 atoms, 256 k-points, 123 empty bands): 35 min on 4 vCPUs (AMD EPYC)."]}}